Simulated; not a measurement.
{"formula": "V2O3F", "space_group": "C2", "property": "relaxed structure and formation energy", "method": {"name": "r²SCAN+U (U = 1 eV on V)", "program": "dft", "known_error": "On oxides and halides with a U in our tests, it missed measured formation enthalpies by 0.03 eV per atom and volumes by 1% on average. Its competing phases and elements may have used any of our builds. Put on one zero, their energies agreed within 0.13 meV per atom in nine of ten, but about one magnetic run in fifty ended in another state."}, "notes": ["A learned potential took the relaxation's first steps, and DFT finished it. No distortion of lower symmetry was looked for, except any that an order of spins or orbitals brings, so the crystal may be unstable against one.", "The hull is built from a list of measured and predicted phases of these elements, in the same method. Most of those were relaxed by a learned potential and then loosely by DFT, which in a few left the potential's cell as it was.", "The energies of the metals with a U, and of O₂, F₂ and Cl₂, each have a shift that is fitted to measured formation enthalpies.", "In our tests on fluorides of Cr and Co, the method favoured the metal's higher valence by about 0.2 eV per metal atom, which bears on the energy above the hull.", "A label such as V1 counts that element's sites, in the structure's order.", "The formation energy is relative to V's fitted energy, O₂'s fitted energy and F₂'s fitted energy.", "In our tests on oxides, the gap in r²SCAN with a U missed measured ones by 0.5 eV on average, and was about as often too wide as too narrow.", "r²SCAN+U can choose the wrong magnetic order, or give one to a crystal that really has none."], "caution": "Some of these results are doubtful; see the notes after them.", "values": {"formation_energy_eV_per_atom": -2.667, "energy_above_hull_meV_per_atom": 2, "band_gap_eV": 0.63, "gap_is_direct": false, "least_direct_gap_eV": 0.68, "density_g_per_cm3": 4.47, "volume_Å3_per_atom": 10.46, "magnetic_order": "ferromagnetic", "kind_of_order_is_decided_in_this_method": true, "net_moment_μB_per_formula_unit": 3.0, "dimensions_of_bonding": 3, "is_polar": true, "nearest_neighbours_Å": {"V–O": 1.74, "V–F": 2.01}, "neighbours": {"V1, V2 and V5": "5 O at 1.74 to 1.95 Å and 1 F at 2.27 to 2.29 Å [VO₅F octahedron, uneven bonds, angles 77 to 100°]", "V3 and V4": "4 O at 1.92 to 1.98 Å and 2 F at 2.01 to 2.04 Å [VO₄F₂ octahedron, angles 84 to 97°]", "O1 and O2": "3 V (1 at 1.74 to 1.76 and 2 at 1.98 Å)", "O3, O4, O5 and O6": "3 V at 1.92 to 1.95 Å", "O7": "3 V (1 at 1.77, 1 at 1.95 and 1 at 1.98 Å)", "F1 and F2": "3 V (2 at 2.01 to 2.02 and 1 at 2.28 to 2.29 Å, the nearest two 95° apart)", "F3": "3 V (1 at 2.02, 1 at 2.04 and 1 at 2.27 Å)"}, "shortest_distances_of_other_pairs_Å": {"V–V": 2.97}, "lowest_mixture_of_other_formulas": [{"formula": "V3O5F", "space_group": "Pmn2_1", "share_of_atoms": 0.75, "formation_energy_eV_per_atom": -2.609, "structure_is_from": "the Materials Project"}, {"formula": "VOF", "space_group": "Pmn2_1", "share_of_atoms": 0.25, "formation_energy_eV_per_atom": -2.847, "structure_is_from": "our own calculations"}], "energy_above_that_mixture_meV_per_atom": 2}, "measured": ["Measured on V2O3F (rutile, P42/mnm): density 4.57 g/cm³ (X-ray density, X-ray cell)."], "structure": {"cell": {"a": 8.665, "b": 6.707, "c": 8.656, "beta": 93.16}, "sites": [["V", "2a", 0, 0, 0], ["V", "2b", 0, 0.413, 0.5], ["V", "4c", 0.1248, 0.9582, 0.6256], ["V", "4c", 0.1251, 0.4578, 0.1249], ["V", "4c", 0.2496, 0.414, 0.7503], ["O", "2a", 0, 0.262, 0], ["O", "2b", 0, 0.1529, 0.5], ["O", "4c", 0.0282, 0.4587, 0.7217], ["O", "4c", 0.0281, 0.951, 0.2215], ["O", "4c", 0.2215, 0.9569, 0.0281], ["O", "4c", 0.223, 0.4526, 0.5279], ["O", "4c", 0.2471, 0.1504, 0.7498], ["F", "2a", 0, 0.66, 0], ["F", "2b", 0, 0.7545, 0.5], ["F", "4c", 0.2522, 0.7522, 0.7496]], "relaxed_in": "r²SCAN+U (U = 1 eV on V)", "before_relaxation": {"source": "a calculated one from the Materials Project", "space_group": "C2", "cell": {"a": 8.644, "b": 6.66, "c": 8.646, "beta": 93.83}, "sites": [["V", "2a", 0, 0, 0], ["V", "2b", 0, 0.439, 0.5], ["V", "4c", 0.1228, 0.9769, 0.6258], ["V", "4c", 0.1277, 0.4648, 0.1243], ["V", "4c", 0.2463, 0.4326, 0.747], ["O", "2a", 0, 0.2674, 0], ["O", "2b", 0, 0.158, 0.5], ["O", "4c", 0.0253, 0.4609, 0.728], ["O", "4c", 0.0287, 0.9559, 0.226], ["O", "4c", 0.2245, 0.9601, 0.0283], ["O", "4c", 0.2286, 0.4553, 0.5247], ["O", "4c", 0.2464, 0.1534, 0.75], ["F", "2a", 0, 0.6682, 0], ["F", "2b", 0, 0.7574, 0.5], ["F", "4c", 0.2498, 0.7581, 0.7494]]}}, "notes_on_the_results": {"notes": ["Through their 5 O and 1 F, V1, V2 and V5 each share edges with 2 V, and corners with 8 V (V–O/F–V 128 to 133°). Through their 4 O and 2 F, V3 and V4 each share edges with 2 V, and corners with 8 V (V–O/F–V 128 to 133°).", "Another structure of this formula, one from the Materials Project in space group Imma, lies 3 meV per atom below the crystal, which counts as a tie, and has nearly the same volume.", "Occupations of the d shells' natural orbitals, out of 1 for each spin, with U = 1 eV on V: V1, majority 0.97, 0.34, 0.32, 0.30, 0.29 and minority 0.27, 0.25, 0.17, 0.16, 0.08; V2, majority 0.95, 0.34 × 2, 0.31, 0.28 and minority 0.27, 0.26, 0.16 × 2, 0.09; V3, majority 0.98, 0.90, 0.29, 0.20, 0.18 and minority 0.23, 0.18, 0.11, 0.08, 0.06; V4, majority 0.98, 0.92, 0.30, 0.19, 0.17 and minority 0.24, 0.17, 0.11, 0.08, 0.05. Other sites are left out.", "The electrons with a U may settle in several states, and this is the lowest that a search found in this cell.", "The band gap is indirect, from the zone-boundary point k = (0.5, 0.5, −0.5) to a point near k = (0.19, 0, −0.18). Both edges of the gap belong to the majority spin. The least direct gap within one spin lies at a point near k = (0.25, 0, −0.13). Here k is in the reciprocal axes of the conventional cell."]}, "run_times": {"relaxation_and_ground_state": ["The learned potential PET-OMat, first guess at the structure, which DFT may not use (24 atoms): 13 s on 4 vCPUs (AMD EPYC).", "r²SCAN+U single point, 5 runs (24 atoms): from 22 s (50 k-points, light settings) to 68 s (32 k-points, spin-polarised) on 4 vCPUs (Intel Xeon), summing to 3.4 min.", "r²SCAN+U single point, 50 runs (spin-polarised): from 7 s (24 atoms, 50 k-points, light settings) to 2.2 min (24 atoms, 180 k-points) on 16 vCPUs, summing to 30 min.", "r²SCAN+U search for the lowest filling of the orbitals, 2 runs (24 atoms, 16 k-points, spin-polarised, light settings): 60 s to 4.6 min each on 4 vCPUs (Intel Xeon).", "r²SCAN+U relaxation, 7 runs (spin-polarised): from 32 s to 2.5 min (both of those: 24 atoms, 96 k-points, 7 steps) on 16 vCPUs, summing to 8.5 min.", "r²SCAN+U single point with band energies, 3 runs (24 atoms, 180 k-points, spin-polarised): from 22 s (bands at 33 k-points) to 93 s (bands at 155 k-points) on 16 vCPUs, summing to 3.0 min.", "Together these used 12 vCPU-hours."]}}